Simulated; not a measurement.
{"formula": "MgSn5Te6", "space_group": "C2/m", "property": "surface energy and band edges", "of": {"face": "(1 0 -1)", "termination": "Te, with MgSn5Te4 at 0.09 Å beneath it as cut"}, "method": {"name": "r²SCAN+rVV10 on a slab, with HSE06 for the band edges that are marked so", "program": "dft", "known_error": "In our tests on ten faces, ionisation energies were on average 0.4 eV off in HSE06 and 0.8 in r²SCAN, and up to 1.1 and 1.7 too low (MgO), and seven faces' affinities 0.3 and 0.4 eV off on average, and up to 0.9 and 1.2; the surface energy is untested."}, "notes": ["The cut breaks 8.5 Sn–Te (3.14 to 3.23 Å) and 1.7 Mg–Te (3.05 Å) bonds per nm², for the two new faces together.", "The slab is bare and stoichiometric. A learned potential (PET-OMat) chose its cut and starting positions, from which r²SCAN+rVV10 relaxed it, with its middle held. A reconstruction may have been missed.", "The values leave out spin–orbit coupling."], "caution": "The crystal's structure or ground state is in some doubt; see the notes after the results.", "values": {"surface_energy_J_per_m2": 0.34, "ionisation_energy_eV": 3.99, "electron_affinity_eV": 3.77, "ionisation_energy_hse06_eV": 4.05, "electron_affinity_hse06_eV": 3.67, "gap_at_face_eV": 0.22, "tensile_surface_stress_averaged_over_directions_N_per_m": 0.0, "outer_atoms_move_out_from_slab_middle_A": {"Te": -0.02}}, "structure": {"cell": {"a": 7.681, "b": 13.292, "c": 7.7, "beta": 109.5}, "sites": [["Mg", "2a", 0, 0, 0], ["Sn", "2d", 0, 0.5, 0.5], ["Sn", "4g", 0, 0.3329, 0], ["Sn", "4h", 0, 0.166, 0.5], ["Te", "4i", 0.2407, 0, 0.7546], ["Te", "8j", 0.2408, 0.1602, 0.2406]], "relaxed_in": "r²SCAN+rVV10", "starting_structure": "a calculated one from the Alexandria database", "slab": {"atoms": 72, "thickness_A": 18.8, "surface_cell": {"a": 8.88, "b": 13.29, "gamma": 90.0}}}, "ground_state": {"method": "r²SCAN+rVV10", "program": "dft", "energy_above_hull_meV_per_atom": 20, "magnetic_order": "none"}, "notes_on_the_results": {"notes": ["The remaining notes are on the crystal's structure and ground state.", "In r²SCAN+rVV10, a gap as narrow as this crystal's is often half the real one, or less."]}, "run_times": {"this_property": ["The learned potential PET-OMat, first guess at the structure, which DFT may not use (12 atoms): 9 s on 4 vCPUs (AMD EPYC).", "The learned potential PET-OMat, screening and relaxations of candidate slabs, 3 runs (at most 128 atoms): from 38 s (1 face) to 4.3 min (17 faces) on 16 vCPUs (Intel Xeon), summing to 5.9 min.", "r²SCAN+rVV10 relaxation in a fixed cell, 6 runs (cell with vacuum): from 34 s (48 atoms, 6 k-points, 5 steps) to 3.9 min (72 atoms, 6 k-points, 9 steps) on 16 vCPUs, summing to 9.0 min.", "r²SCAN+rVV10 single point, 12 runs: from 17 s (12 atoms, 132 k-points) to 2.2 min (72 atoms, 9 k-points, cell with vacuum) on 16 vCPUs (Intel Xeon), summing to 11 min.", "r²SCAN+rVV10 single point with band energies, 3 runs (cell with vacuum): from 70 s (36 atoms, 16 k-points, bands at 20 k-points) to 3.4 min (72 atoms, 9 k-points, bands at 14 k-points) on 16 vCPUs (Intel Xeon), summing to 7.9 min.", "r²SCAN+rVV10 single point with band energies, 2 runs (12 atoms, bands at 1 k-point): 16 s (36 k-points) and 21 s (63 k-points) on 4 vCPUs (Intel Xeon).", "HSE06 single point with band energies, 2 runs (12 atoms, 36 k-points): 19 s (bands at 5 k-points) and 47 s (bands at 6 k-points) on 16 vCPUs.", "HSE06 single point, 3 runs (cell with vacuum): from 2.5 min (24 atoms, 9 k-points) to 4.6 min (48 atoms, 4 k-points) on 16 vCPUs (Intel Xeon), summing to 12 min.", "Together these used 12 vCPU-hours.", "These runs were for 3 cuts of its faces together."]}}